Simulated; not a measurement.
{"formula": "Sc6Ge2SiS3", "space_group": "C2/m", "property": "band gap", "method": {"name": "HSE06, without phonons or spin–orbit coupling", "program": "dft", "known_error": "In our tests HSE06 closed several narrow gaps, of up to 0.3 eV, and an optical one of 0.75 eV. A zero can also be false where the real crystal has a lower symmetry."}, "notes": ["The calculation keeps the crystal's symmetry, so it could miss a gap that needs orbitals or charges to order, or atoms to pair."], "structure": {"cell": {"a": 16.652, "b": 3.77, "c": 7.66, "beta": 104.53}, "sites": [["Sc", "4i", 0.1666, 0, 0.5831], ["Sc", "4i", 0.1659, 0, 0.0827], ["Sc", "4i", 0.4998, 0, 0.2485], ["Ge", "4i", 0.3334, 0, 0.6671], ["Si", "2a", 0, 0, 0], ["S", "2c", 0, 0, 0.5], ["S", "4i", 0.3333, 0, 0.1668]], "relaxed_in": "r²SCAN", "starting_structure": "a calculated one from the Alexandria database"}, "values": {"band_gap_eV": 0.0}, "ground_state": {"method": "r²SCAN", "program": "dft", "energy_above_hull_meV_per_atom": 53, "band_gap_eV": 0.0, "magnetic_order": "none"}, "run_times": {"this_property": ["HSE06 single point with band energies (12 atoms, 80 k-points, bands at 7 k-points): 33 s on 16 vCPUs (AMD EPYC)."]}}